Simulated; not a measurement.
{"subject": "Diffusion of Pt along the coincidence interface of Cu(111) with Ru(0001)", "series": ["Solutes and the host's own atoms diffusing along the coincidence interface of Cu(111) with Ru(0001), in which the moving element changes", "Diffusion of Pt along interfaces of Cu (fcc), in which the liner or cap changes"], "method": "Plane-wave PAW r²SCAN, at a cutoff of 570 eV, with no spin–orbit coupling, zero-point energy, tunnelling or entropy. The periodic cell has 417 sites and one defect, 15.8 Å from its images. Its size is fixed, as are the atoms at its second interface, 14.7 Å away through the Cu and 8.7 Å on the other side. The perfect crystal's cell has 108 sites, and meshes that are about as dense. A learned potential proposed the defect's forms and the hops between them, some of several atoms at once, from 4.5 Å into the Cu, where heights are negative, to 1.0 Å beyond the interface. The guest wasn't tried on the sites of the Ru or inside that, where it may lie lower. An optimiser of ours then relaxed on r²SCAN's forces the forms that might be lowest, and the forms and saddles of the lowest routes, aiming at 0.03 eV/Å, on 2 k-points and with a Gaussian smearing of 0.25 eV. Those runs had no spin. It passed by those of the host's hops that the potential, corrected by the case's DFT results, put about 0.3 eV or more under their route's top. Hops in which atoms pass from site to site in a ring round the cell were left out. Each relaxed hop was traced from end to end, in steps that move no atom by more than about 1 Å, so a short one may have no points but its ends and its top. No frequencies were calculated. Each energy is a single point on 12 k-points, with a search for lower electronic states, extrapolated from a smearing of 0.15 eV. There the program solves a few k-points and interpolates to the rest, and the search's trials take a coarser mesh. The other methods are such single points on r²SCAN's deciding structures, on 12 k-points, scaled to their own volume of Cu: PBEsol (360 eV, lengths × 0.9964) and RPBE (360 eV, lengths × 1.0269). Lengths, charges and moments are r²SCAN's. A route is a chain of hops that carries Pt on without end, at least partly along the named direction, and its migration barrier is its highest point over that defect's lowest form. A guest and its vacancy or extra atom travel together, within about half the cell's width, so routes on which they part are left out. Each activation energy counts from the lowest state in its own cell, so where the interface binds the mover it can have a higher one than the crystal and still carry more. An activation energy adds the cost of forming that defect from the lowest state of Pt in the same cell, with the host's atoms taken from or given to the perfect crystal.", "known_errors": "In random cases without a gap, a second search, twice as hard and on another potential, changed the easiest direction's value by 0.03 eV on average (2% of the mean value), and by over 0.1 eV in 4 of 32, and the other direction's by 0.02 eV on average (1% of the mean value), and by over 0.1 eV in 3 of 32. In tests, mostly of metals' grain boundaries, a new search in a cell of about twice the area changed the easiest direction's value by 0.15 eV on average (8% of the mean value), and by over 0.1 eV in 7 of 12, and the other direction's by 0.13 eV on average (6% of the mean value), and by over 0.1 eV in 3 of 11. One ordered boundary or interface at 0 K isn't a real one, which is more disordered and has many routes.", "lab_check": "This sort missed its lab check, of activation energies along wires' interfaces. Differences between liners or caps were off by 0.39 eV, or 128% of their measured size. Real liners and caps are often amorphous, and ours are crystals.", "clean_interface": {"method": "r²SCAN", "surface_cells_of_wire_and_partner": [13, 12], "angle_between_their_shortest_lattice_vectors_deg": 16.1, "wire_strain_percent": 0, "partner_principal_strains_percent": [-2.7, -2.7], "wire_thickness_A": 14.7, "partner_thickness_A": 8.7, "wire_atoms_in_a_full_layer": 13, "wire_atoms_added_at_the_interface": 0, "wires_outer_layers": [{"atoms": 13, "spacing_from_the_partners_first_layer_A": 2.29}], "pairs_across_the_interface": {"Cu-Ru": {"shortest_A": 2.47, "within_3.34_A": {"pairs_per_nm2": 58.4, "mean_A": 2.85}}}, "work_of_separation_J_m2": 3.27, "work_of_parting_one_layer_within_the_wire_J_m2": 3.22, "found_by": "learned potentials' searches over translations and the number of the wire's atoms, with the lowest forms relaxed in r²SCAN. The orientation and termination were chosen, and the interface was kept sharp."}, "doubts": ["This cell has three times the area of our usual one for this interface, in which a defect can join its own image, so other movers' values in that one aren't strictly comparable."], "in_the_perfect_crystal": [{"defect": "Pt on a site", "searched": {"PET-MAD": {"starts": 5, "forms": 1}, "r²SCAN": {"forms": 1}}, "forms": [{"form": "A", "Pt": {"neighbours_A": {"Cu": [2.57, 2.57, 2.57, 2.57, 2.57, 2.57, 2.57, 2.57, 2.57, 2.57, 2.57, 2.58]}, "next_atom_beyond_those_A": 3.58, "Voronoi_volume_A3": 12.1, "from_the_nearest_Cu_site_A": 0.0, "Bader_charge_e": -0.74}, "over_the_lowest_form_eV": {"r²SCAN": 0.0}}], "lowest_form_over_the_lowest_state_of_Pt_here_eV": {"r²SCAN": 0.0, "PBEsol": 0.0, "RPBE": 0.0}}, {"defect": "Pt in place of Cu, with one Cu vacancy", "searched": {"PET-MAD": {"starts": 20, "forms": 6, "paths": 8}, "r²SCAN": {"forms": 6, "paths": 1}}, "forms": [{"form": "A", "Pt": {"neighbours_A": {"Cu": [2.56, 2.56, 2.57, 2.57, 2.57, 2.57, 2.57, 2.57, 2.58, 2.58, 2.58, 2.58]}, "next_atom_beyond_those_A": 3.58, "Voronoi_volume_A3": 12.0, "from_the_nearest_Cu_site_A": 0.02, "Bader_charge_e": -0.75}, "emptiest_Cu_site_before_it_was_emptied": {"neighbours_A": {"Cu": [2.53, 2.53, 2.53, 2.53, 2.53, 2.53, 2.53, 2.53, 2.53, 2.53, 2.53, 2.53]}, "next_atom_beyond_those_A": 3.58, "Voronoi_volume_A3": 11.4}, "nearest_atom_to_that_site_now_A": 2.5, "Pt_to_that_A": 3.56, "over_the_lowest_form_eV": {"r²SCAN": 0.0}}, {"form": "B", "Pt": {"neighbours_A": {"Cu": [2.54, 2.54, 2.54, 2.54, 2.56, 2.57, 2.59, 2.59, 2.59, 2.59, 2.6]}, "next_atom_beyond_those_A": 3.51, "Voronoi_volume_A3": 13.0, "from_the_nearest_Cu_site_A": 0.06, "Bader_charge_e": -0.71}, "emptiest_Cu_site_before_it_was_emptied": {"neighbours_A": {"Cu": [2.53, 2.53, 2.53, 2.53, 2.53, 2.53, 2.53, 2.53, 2.53, 2.53, 2.53, 2.53]}, "next_atom_beyond_those_A": 3.58, "Voronoi_volume_A3": 11.4}, "nearest_atom_to_that_site_now_A": 2.46, "Pt_to_that_A": 2.46, "over_the_lowest_form_eV": {"r²SCAN": 0.0}}, {"form": "C", "Pt": {"neighbours_A": {"Cu": [2.57, 2.57, 2.57, 2.57, 2.58, 2.58, 2.58, 2.58, 2.58, 2.58, 2.58, 2.58]}, "next_atom_beyond_those_A": 3.58, "Voronoi_volume_A3": 12.1, "from_the_nearest_Cu_site_A": 0.01, "Bader_charge_e": -0.74}, "emptiest_Cu_site_before_it_was_emptied": {"neighbours_A": {"Cu": [2.53, 2.53, 2.53, 2.53, 2.53, 2.53, 2.53, 2.53, 2.53, 2.53, 2.53, 2.53]}, "next_atom_beyond_those_A": 3.58, "Voronoi_volume_A3": 11.4}, "nearest_atom_to_that_site_now_A": 2.48, "Pt_to_that_A": 6.68, "over_the_lowest_form_eV": {"r²SCAN": 0.02}}, {"form": "D", "Pt": {"neighbours_A": {"Cu": [2.57, 2.57, 2.57, 2.57, 2.58, 2.58, 2.58, 2.58, 2.58, 2.58, 2.58, 2.58]}, "next_atom_beyond_those_A": 3.57, "Voronoi_volume_A3": 12.1, "from_the_nearest_Cu_site_A": 0.01, "Bader_charge_e": -0.74}, "emptiest_Cu_site_before_it_was_emptied": {"neighbours_A": {"Cu": [2.53, 2.53, 2.53, 2.53, 2.53, 2.53, 2.53, 2.53, 2.53, 2.53, 2.53, 2.53]}, "next_atom_beyond_those_A": 3.58, "Voronoi_volume_A3": 11.4}, "nearest_atom_to_that_site_now_A": 2.49, "Pt_to_that_A": 5.65, "over_the_lowest_form_eV": {"r²SCAN": 0.04}}], "lowest_form_over_the_lowest_state_of_Pt_here_eV": {"r²SCAN": 1.12, "PBEsol": 1.22, "RPBE": 0.96}, "main_hops": [{"hop": 1, "between_forms": ["B", "B"], "atoms_that_move_A": [["Pt", 2.4]], "Pt_at_the_top": {"neighbours_A": {"Cu": [2.43, 2.43, 2.43, 2.43, 2.72, 2.72, 2.72, 2.72]}, "next_atom_beyond_those_A": 3.3, "Voronoi_volume_A3": 15.0, "Bader_charge_e": -0.6}, "top_over_its_two_ends_eV": {"r²SCAN": [1.19, 1.19]}, "top_over_the_lowest_form_eV": {"r²SCAN": 1.19}}], "lowest_route_in_any_direction": {"hops_in_a_repeat": 5, "repeat_A": 2.53, "highest_hop": 1, "migration_barrier_eV": {"r²SCAN": 1.19, "PBEsol": 1.21, "RPBE": 1.09}}}, {"defect": "Pt as an interstitial, or on a site beside an interstitial Cu atom", "not_calculated": "The learned potential put this defect's forms, and any routes that it found, over 1 eV above another's."}], "at_the_interface": [{"defect": "Pt on a site", "searched": {"PET-MAD": {"starts": 26, "forms": 10}, "r²SCAN": {"forms": 10}}, "forms": [{"form": "A", "Pt": {"height_A": -3.18, "neighbours_A": {"Cu": [2.55, 2.57, 2.57, 2.57, 2.58, 2.59, 2.59, 2.59, 2.59, 2.59, 2.6, 2.61]}, "next_atom_beyond_those_A": 3.45, "Voronoi_volume_A3": 12.2, "from_the_nearest_Cu_site_A": 0.01, "Bader_charge_e": -0.73}, "over_the_lowest_form_eV": {"r²SCAN": 0.0}}, {"form": "B", "Pt": {"height_A": -3.23, "neighbours_A": {"Cu": [2.54, 2.56, 2.57, 2.57, 2.57, 2.57, 2.57, 2.58, 2.59, 2.6, 2.61, 2.61]}, "next_atom_beyond_those_A": 3.43, "Voronoi_volume_A3": 12.1, "from_the_nearest_Cu_site_A": 0.01, "Bader_charge_e": -0.73}, "over_the_lowest_form_eV": {"r²SCAN": 0.02}}, {"form": "C", "Pt": {"height_A": -1.11, "neighbours_A": {"Cu": [2.55, 2.55, 2.55, 2.58, 2.58, 2.58, 2.62, 2.62, 2.62], "Ru": [2.71, 2.71, 2.72]}, "next_atom_beyond_those_A": 3.63, "Voronoi_volume_A3": 12.6, "from_the_nearest_Cu_site_A": 0.03, "Bader_charge_e": -0.71}, "over_the_lowest_form_eV": {"r²SCAN": 0.03}}], "lowest_form_over_the_lowest_state_of_Pt_here_eV": {"r²SCAN": 0.0, "PBEsol": 0.0, "RPBE": 0.0}}, {"defect": "Pt in place of Cu, with one Cu vacancy", "searched": {"PET-MAD": {"starts": 280, "forms": 259, "paths": 234}, "r²SCAN": {"forms": 30, "paths": 8, "further_tops_looked_at": 7}}, "forms": [{"form": "A", "Pt": {"height_A": -3.19, "neighbours_A": {"Cu": [2.54, 2.55, 2.56, 2.56, 2.57, 2.57, 2.58, 2.58, 2.58, 2.58, 2.59, 2.61]}, "next_atom_beyond_those_A": 3.56, "Voronoi_volume_A3": 12.0, "from_the_nearest_Cu_site_A": 0.08, "Bader_charge_e": -0.76}, "emptiest_Cu_site_before_it_was_emptied": {"height_A": -1.24, "neighbours_A": {"Cu": [2.44, 2.46, 2.49, 2.51, 2.51, 2.51, 2.53, 2.59, 2.6], "Ru": [2.47]}, "next_atom_beyond_those_A": 3.17, "Voronoi_volume_A3": 12.2}, "nearest_atom_to_that_site_now_A": 2.29, "Pt_to_that_A": 3.51, "over_the_lowest_form_eV": {"r²SCAN": 0.0}}, {"form": "B", "Pt": {"height_A": -3.14, "neighbours_A": {"Cu": [2.53, 2.54, 2.55, 2.56, 2.56, 2.57, 2.58, 2.6, 2.6, 2.6, 2.6]}, "next_atom_beyond_those_A": 3.49, "Voronoi_volume_A3": 13.1, "from_the_nearest_Cu_site_A": 0.16, "Bader_charge_e": -0.71}, "emptiest_Cu_site_before_it_was_emptied": {"height_A": -1.24, "neighbours_A": {"Cu": [2.44, 2.46, 2.49, 2.51, 2.51, 2.51, 2.53, 2.59, 2.6], "Ru": [2.47]}, "next_atom_beyond_those_A": 3.17, "Voronoi_volume_A3": 12.2}, "nearest_atom_to_that_site_now_A": 2.29, "Pt_to_that_A": 2.29, "over_the_lowest_form_eV": {"r²SCAN": 0.0}}, {"form": "C", "Pt": {"height_A": -3.16, "neighbours_A": {"Cu": [2.51, 2.54, 2.55, 2.56, 2.56, 2.58, 2.59, 2.59, 2.59, 2.6, 2.63]}, "next_atom_beyond_those_A": 3.29, "Voronoi_volume_A3": 13.0, "from_the_nearest_Cu_site_A": 0.1, "Bader_charge_e": -0.71}, "emptiest_Cu_site_before_it_was_emptied": {"height_A": -1.24, "neighbours_A": {"Cu": [2.44, 2.46, 2.49, 2.51, 2.51, 2.51, 2.53, 2.59, 2.6], "Ru": [2.47]}, "next_atom_beyond_those_A": 3.17, "Voronoi_volume_A3": 12.2}, "nearest_atom_to_that_site_now_A": 2.28, "Pt_to_that_A": 2.52, "over_the_lowest_form_eV": {"r²SCAN": 0.03}}, {"form": "D", "Pt": {"height_A": -1.1, "neighbours_A": {"Cu": [2.53, 2.56, 2.56, 2.57, 2.58, 2.6, 2.63, 2.7], "Ru": [2.66, 2.69, 2.78]}, "next_atom_beyond_those_A": 3.48, "Voronoi_volume_A3": 13.9, "from_the_nearest_Cu_site_A": 0.15, "Bader_charge_e": -0.67}, "emptiest_Cu_site_before_it_was_emptied": {"height_A": -1.15, "neighbours_A": {"Cu": [2.44, 2.46, 2.47, 2.48, 2.52, 2.6, 2.6, 2.61, 2.63], "Ru": [2.51, 2.84, 3.04]}, "next_atom_beyond_those_A": 3.45, "Voronoi_volume_A3": 12.2}, "nearest_atom_to_that_site_now_A": 2.26, "Pt_to_that_A": 2.33, "over_the_lowest_form_eV": {"r²SCAN": 0.21}}, {"form": "E", "Pt": {"height_A": -1.13, "neighbours_A": {"Cu": [2.49, 2.49, 2.58, 2.59, 2.64, 2.71, 2.71, 2.73], "Ru": [2.58, 2.75]}, "next_atom_beyond_those_A": 3.16, "Voronoi_volume_A3": 14.6, "from_the_nearest_Cu_site_A": 0.34, "Bader_charge_e": -0.64}, "emptiest_Cu_site_before_it_was_emptied": {"height_A": -1.08, "neighbours_A": {"Cu": [2.47, 2.47, 2.47, 2.55, 2.55, 2.55, 2.6, 2.6, 2.6], "Ru": [2.68, 2.68, 2.68]}, "next_atom_beyond_those_A": 3.63, "Voronoi_volume_A3": 12.0}, "nearest_atom_to_that_site_now_A": 2.15, "Pt_to_that_A": 2.15, "over_the_lowest_form_eV": {"r²SCAN": 0.48}}], "lowest_form_over_the_lowest_state_of_Pt_here_eV": {"r²SCAN": 0.81, "PBEsol": 0.92, "RPBE": 0.75}, "main_hops": [{"hop": 1, "between_forms": ["one that isn't listed", "one that isn't listed"], "atoms_that_move_A": [["Cu", 2.01]], "Cu_at_the_top": {"height_A": -1.07, "neighbours_A": {"Cu": [2.36, 2.39, 2.46, 2.73, 2.73], "Ru": [2.58, 2.61]}, "next_atom_beyond_those_A": 2.98, "Voronoi_volume_A3": 15.3, "Bader_charge_e": 0.11}, "top_over_the_lowest_form_eV": {"r²SCAN": 0.79}}, {"hop": 2, "between_forms": ["E", "one that isn't listed"], "atoms_that_move_A": [["Cu", 2.21]], "Cu_at_the_top": {"height_A": -1.05, "neighbours_A": {"Cu": [2.36, 2.37, 2.39, 2.77, 2.83], "Ru": [2.55, 2.71, 2.73]}, "next_atom_beyond_those_A": 3.14, "Voronoi_volume_A3": 14.9, "Bader_charge_e": 0.1}, "top_over_the_lowest_form_eV": {"r²SCAN": 0.8}}, {"hop": 3, "between_forms": ["one that isn't listed", "one that isn't listed"], "atoms_that_move_A": [["Cu", 2.59]], "Cu_at_the_top": {"height_A": -1.1, "neighbours_A": {"Cu": [2.31, 2.33, 2.35, 2.71, 2.73, 2.89], "Ru": [2.5, 2.69]}, "next_atom_beyond_those_A": 3.11, "Voronoi_volume_A3": 14.5, "Bader_charge_e": 0.09}, "top_over_the_lowest_form_eV": {"r²SCAN": 0.85}}, {"hop": 4, "between_forms": ["E", "D"], "atoms_that_move_A": [["Pt", 2.01]], "Pt_at_the_top": {"height_A": -1.09, "neighbours_A": {"Cu": [2.43, 2.46, 2.5, 2.78, 2.79, 2.99], "Ru": [2.64, 2.7, 2.75]}, "next_atom_beyond_those_A": 3.15, "Voronoi_volume_A3": 15.3, "Bader_charge_e": -0.57}, "top_over_its_two_ends_eV": {"r²SCAN": [0.44, 0.71]}, "top_over_the_lowest_form_eV": {"r²SCAN": 0.92}}], "lowest_route_along_[-101]": {"hops_in_a_repeat": 18, "repeat_A": {"[-101]": 6.32, "[1-21]": 6.57}, "highest_hop": 4, "migration_barrier_eV": {"r²SCAN": 0.92, "PBEsol": 0.88, "RPBE": 0.85}}, "lowest_route_along_[1-21]": {"hops_in_a_repeat": 18, "repeat_A": {"[-101]": 6.32, "[1-21]": 6.57}, "highest_hop": 4, "migration_barrier_eV": {"r²SCAN": 0.92, "PBEsol": 0.88, "RPBE": 0.85}}}, {"defect": "Pt as an interstitial, or on a site beside an interstitial Cu atom", "not_calculated": "The learned potential put this defect's forms, and any routes that it found, over 1 eV above another's."}], "result": {"in the perfect crystal": {"carried_in_r²SCAN_by": "Pt in place of Cu, with one Cu vacancy", "activation_energy_eV": {"r²SCAN": 2.31, "PBEsol": 2.43, "RPBE": 2.05}}, "along [-101]": {"carried_in_r²SCAN_by": "Pt in place of Cu, with one Cu vacancy", "activation_energy_eV": {"r²SCAN": 1.73, "PBEsol": 1.79, "RPBE": 1.6}}, "along [1-21]": {"carried_in_r²SCAN_by": "Pt in place of Cu, with one Cu vacancy", "activation_energy_eV": {"r²SCAN": 1.73, "PBEsol": 1.79, "RPBE": 1.6}}, "segregation_energy_eV_negative_if_bound": {"r²SCAN": 0.03, "PBEsol": 0.03, "RPBE": -0.01}, "easiest_top_over_the_lowest_state_in_the_perfect_crystal_eV": {"r²SCAN": 1.75, "PBEsol": 1.82, "RPBE": 1.59}, "easiest_direction_less_the_perfect_crystal_eV": {"r²SCAN": -0.58, "PBEsol": -0.63, "RPBE": -0.45}, "agreement": "The methods agree on the sign. In r²SCAN, PBEsol and RPBE the activation energy is lower along the interface. They span 0.18 eV, or 29% of the largest.", "with_the_segregation_energy_counted": {"about": "That difference plus the segregation energy is the change in the activation energy of the flux of Pt, while it's dilute and in equilibrium with the perfect crystal. A strongly bound one soon fills its sites, and then gains less.", "easiest_direction_less_the_perfect_crystal_eV": {"r²SCAN": -0.56, "PBEsol": -0.61, "RPBE": -0.46}, "agreement": "The methods agree on the sign. In r²SCAN, PBEsol and RPBE that flux has a lower activation energy along the interface. They span 0.15 eV, or 25% of the largest."}, "log10_rates": {"about": "The common logarithm of (kT/h) exp(−E/kT), per second, with that activation energy as E. The prefactor is assumed, and entropies and correlation are left out, so it may be off by a few powers of ten.", "at_100_C": {"easiest direction": {"r²SCAN": -10.5, "PBEsol": -11.3, "RPBE": -8.7, "spread": 2.6}, "perfect crystal": {"r²SCAN": -18.3, "PBEsol": -19.9, "RPBE": -14.8, "spread": 5.1}}, "at_400_C": {"easiest direction": {"r²SCAN": 0.2, "PBEsol": -0.3, "RPBE": 1.2, "spread": 1.5}, "perfect crystal": {"r²SCAN": -4.1, "PBEsol": -5.0, "RPBE": -2.2, "spread": 2.8}}}}, "structures": {"of": "Pt in place of Cu, with one Cu vacancy, at the interface, relaxed in r²SCAN", "cell_A": [[-3.7923, 15.3264, 0.0], [-11.3769, -10.9474, 0.0], [0.0, 0.0, 23.3596]], "interface_at_z_A": 11.68, "symbols": "Ru Ru Ru Ru Ru Ru Ru Ru Ru Ru Ru Ru Ru Ru Ru Ru Ru Ru Ru Ru Ru Ru Ru Ru Ru Ru Ru Ru Ru Ru Ru Ru Ru Ru Ru Ru Cu Cu Cu Cu Cu Cu Cu Cu Cu Cu Cu Cu Cu Cu Cu Cu Cu Cu Cu Cu Cu Cu Cu Cu Cu Cu Cu Cu Cu Cu Cu Cu Cu Cu Cu Cu Cu Cu Cu Ru Ru Ru Ru Ru Ru Ru Ru Ru Ru Ru Ru Ru Ru Ru Ru Ru Ru Ru Ru Ru Ru Ru Ru Ru Ru Ru Ru Ru Ru Ru Ru Ru Ru Ru Ru Ru Ru Ru Ru Ru Ru Ru Ru Ru Ru Ru Ru Ru Ru Ru Ru Ru Ru Ru Ru Ru Ru Ru Ru Ru Ru Ru Ru Ru Ru Ru Ru Ru Ru Ru Ru Ru Ru Ru Ru Ru Ru Ru Ru Ru Ru Ru Ru Ru Ru Ru Ru Ru Ru Ru Ru Ru Ru Ru Ru Ru Ru Ru Ru Ru Ru Ru Ru Ru Ru Ru Ru Cu Cu Cu Cu Cu Cu Cu Cu Cu Cu Cu Cu Cu Cu Cu Cu Cu Cu Cu Cu Cu Cu Cu Cu Cu Cu Cu Cu Cu Cu Cu Cu Cu Cu Cu Cu Cu Cu Cu Cu Cu Cu Cu Cu Cu Cu Cu Cu Cu Cu Cu Cu Cu Cu Cu Cu Cu Cu Cu Cu Cu Cu Cu Cu Cu Cu Cu Cu Cu Cu Cu Cu Cu Cu Cu Cu Cu Cu Cu Cu Cu Cu Cu Cu Cu Cu Cu Cu Cu Cu Cu Cu Cu Cu Cu Cu Cu Cu Cu Cu Cu Cu Cu Cu Cu Cu Cu Cu Cu Cu Cu Cu Cu Cu Cu Cu Cu Cu Cu Cu Cu Cu Cu Cu Cu Cu Cu Cu Cu Cu Cu Cu Cu Cu Cu Cu Cu Cu Cu Cu Cu Cu Cu Cu Cu Cu Cu Cu Cu Cu Cu Cu Cu Cu Cu Cu Cu Cu Cu Cu Cu Cu Cu Cu Cu Cu Cu Cu Cu Cu Cu Cu Cu Cu Cu Cu Cu Cu Cu Cu Cu Cu Cu Cu Cu Cu Cu Cu Cu Cu Cu Cu Cu Cu Cu Cu Cu Cu Cu Cu Cu Cu Cu Cu Cu Cu Cu Cu Cu Cu Cu Cu Cu Cu Cu Cu Cu Cu Cu Cu Cu Cu Cu Cu Cu Cu Cu Cu Cu Cu Cu Cu Pt", "lowest_form_A": [[-15.15, 4.38, 19.22], [-3.14, 3.22, 19.2], [-2.56, 0.69, 19.21], [-8.22, 4.76, 19.21], [-5.67, 4.04, 19.2], [-5.11, 1.44, 19.2], [-10.78, 5.44, 19.21], [-7.6, 2.21, 19.21], [-6.98, -0.37, 19.22], [-12.61, 3.62, 19.21], [-10.09, 2.89, 19.21], [-9.49, 0.32, 19.22], [-6.3, 6.56, 19.22], [5.71, 5.42, 19.2], [6.29, 2.88, 19.21], [0.62, 6.95, 19.21], [3.18, 6.23, 19.2], [3.74, 3.63, 19.2], [-1.93, 7.63, 19.21], [1.25, 4.4, 19.21], [1.86, 1.82, 19.22], [-3.76, 5.81, 19.21], [-1.25, 5.08, 19.21], [-0.64, 2.51, 19.22], [-12.62, 13.13, 19.22], [-0.62, 11.98, 19.2], [-0.04, 9.44, 19.21], [-5.7, 13.52, 19.21], [-3.14, 12.8, 19.2], [-2.58, 10.2, 19.2], [-8.25, 14.2, 19.21], [-5.07, 10.97, 19.21], [-4.46, 8.39, 19.22], [-10.09, 12.38, 19.21], [-7.57, 11.64, 19.21], [-6.96, 9.08, 19.22], [-2.05, 1.56, 21.5], [-12.31, 1.55, 21.6], [-13.63, 3.63, 21.5], [-8.44, -0.75, 21.44], [-9.72, 1.51, 21.48], [-11.02, 3.68, 21.46], [-5.84, -0.76, 21.48], [-7.1, 1.33, 21.5], [-8.45, 3.56, 21.46], [-3.31, -0.72, 21.46], [-4.51, 1.46, 21.6], [-5.96, 3.51, 21.6], [-7.22, 5.77, 21.48], [6.8, 3.75, 21.5], [-3.46, 3.74, 21.6], [-4.78, 5.82, 21.5], [0.41, 1.44, 21.44], [-0.87, 3.7, 21.48], [-2.17, 5.87, 21.46], [3.01, 1.43, 21.48], [1.75, 3.52, 21.5], [0.4, 5.75, 21.46], [5.54, 1.46, 21.46], [4.34, 3.64, 21.6], [2.89, 5.7, 21.6], [1.63, 7.96, 21.48], [0.48, 10.32, 21.5], [-9.78, 10.31, 21.6], [-11.1, 12.38, 21.5], [-5.91, 8.01, 21.44], [-7.19, 10.26, 21.48], [-8.49, 12.44, 21.46], [-3.31, 8.0, 21.48], [-4.57, 10.09, 21.5], [-5.92, 12.32, 21.46], [-0.78, 8.03, 21.46], [-1.98, 10.21, 21.6], [-3.43, 12.26, 21.6], [-4.69, 14.53, 21.48], [-1.03, 1.07, 12.82], [-4.24, 4.38, 12.84], [-3.56, 1.83, 12.84], [-9.23, 5.85, 12.83], [-6.72, 5.07, 12.83], [-6.11, 2.51, 12.84], [-5.46, 0.01, 12.84], [-8.65, 3.27, 12.72], [-8.04, 0.7, 12.81], [-7.38, -1.82, 12.82], [-11.19, 4.06, 12.81], [-10.57, 1.47, 12.82], [-6.32, 6.56, 14.95], [-3.17, 3.27, 14.97], [-2.53, 0.72, 14.95], [-8.22, 4.72, 14.9], [-5.69, 3.99, 14.96], [-5.06, 1.45, 14.97], [-10.74, 5.47, 14.92], [-7.6, 2.18, 14.9], [-6.96, -0.37, 14.94], [-12.64, 3.63, 14.94], [-10.11, 2.91, 14.88], [-9.49, 0.36, 14.94], [-1.06, 1.07, 17.1], [-4.21, 4.36, 17.12], [-3.59, 1.8, 17.12], [-9.28, 5.81, 17.08], [-6.75, 5.09, 17.1], [-6.13, 2.55, 17.11], [-5.49, -0.02, 17.1], [-8.65, 3.28, 17.07], [-8.02, 0.72, 17.1], [-13.69, 4.73, 17.1], [-11.16, 4.0, 17.07], [-10.54, 1.45, 17.1], [7.81, 3.26, 12.82], [4.61, 6.57, 12.83], [5.28, 4.02, 12.84], [-0.38, 8.02, 12.83], [2.12, 7.25, 12.83], [2.73, 4.7, 12.83], [3.38, 2.2, 12.83], [0.19, 5.43, 12.84], [0.81, 2.89, 12.82], [1.47, 0.37, 12.81], [-2.34, 6.24, 12.84], [-1.73, 3.65, 12.83], [2.52, 8.74, 14.94], [5.68, 5.46, 14.96], [6.32, 2.91, 14.95], [0.63, 6.92, 14.92], [3.16, 6.18, 14.96], [3.79, 3.64, 14.96], [-1.9, 7.66, 14.92], [1.26, 4.36, 14.94], [1.89, 1.82, 14.94], [-3.8, 5.82, 14.94], [-1.28, 5.09, 14.92], [-0.64, 2.54, 14.94], [7.79, 3.26, 17.1], [4.64, 6.56, 17.12], [5.26, 3.99, 17.12], [-0.43, 8.01, 17.08], [2.1, 7.28, 17.1], [2.72, 4.74, 17.12], [3.36, 2.17, 17.1], [0.2, 5.46, 17.08], [0.83, 2.91, 17.1], [-4.84, 6.92, 17.1], [-2.31, 6.19, 17.08], [-1.69, 3.63, 17.1], [1.49, 9.83, 12.82], [-1.71, 13.14, 12.83], [-1.03, 10.59, 12.83], [-6.7, 14.59, 12.84], [-4.2, 13.82, 12.83], [-3.59, 11.26, 12.83], [-2.93, 8.76, 12.83], [-6.14, 12.0, 12.84], [-5.51, 9.46, 12.82], [-4.85, 6.94, 12.82], [-8.66, 12.8, 12.84], [-8.05, 10.22, 12.83], [-3.79, 15.31, 14.94], [-0.64, 12.03, 14.96], [-0.0, 9.48, 14.94], [-5.69, 13.48, 14.92], [-3.16, 12.75, 14.96], [-2.53, 10.21, 14.96], [-8.22, 14.23, 14.93], [-5.06, 10.93, 14.94], [-4.43, 8.38, 14.94], [-10.12, 12.39, 14.94], [-7.6, 11.66, 14.92], [-6.96, 9.11, 14.94], [1.47, 9.83, 17.1], [-1.68, 13.12, 17.11], [-1.06, 10.56, 17.12], [-6.75, 14.57, 17.08], [-4.22, 13.85, 17.1], [-3.59, 11.3, 17.12], [-2.96, 8.74, 17.1], [-6.12, 12.03, 17.08], [-5.49, 9.48, 17.1], [-11.17, 13.49, 17.1], [-8.64, 12.76, 17.08], [-8.01, 10.2, 17.1], [-0.84, 0.68, 0.18], [-10.98, 0.72, 0.23], [-12.25, 2.94, 0.24], [-7.17, -1.47, 0.18], [-8.46, 0.69, 0.18], [-9.73, 2.89, 0.2], [-10.95, 5.09, 0.2], [-5.89, 0.69, 0.22], [-7.21, 2.85, 0.23], [-8.43, 5.05, 0.19], [-3.33, 0.68, 0.23], [-4.65, 2.89, 0.28], [-5.92, 5.06, 0.23], [-14.76, 4.33, 2.26], [-9.72, -0.06, 2.27], [-10.98, 2.14, 2.28], [-12.24, 4.35, 2.28], [-7.19, -0.04, 2.26], [-8.47, 2.13, 2.27], [-9.71, 4.33, 2.27], [-4.64, -0.04, 2.27], [-5.93, 2.14, 2.3], [-7.18, 4.32, 2.28], [-2.11, -0.06, 2.27], [-3.38, 2.13, 2.29], [-4.65, 4.34, 2.3], [-10.98, 3.59, 4.34], [-5.93, -0.79, 4.33], [-7.21, 1.4, 4.34], [-8.46, 3.58, 4.33], [-3.4, -0.8, 4.33], [-4.66, 1.39, 4.34], [-5.93, 3.59, 4.35], [-7.18, 5.77, 4.35], [-2.13, 1.38, 4.34], [-12.25, 1.39, 4.35], [-13.5, 3.59, 4.35], [-8.45, -0.8, 4.34], [-9.73, 1.39, 4.34], [-9.74, 2.83, 6.4], [-11.0, 5.04, 6.39], [-5.95, 0.64, 6.38], [-7.23, 2.86, 6.39], [-8.46, 5.04, 6.4], [-3.41, 0.64, 6.39], [-4.64, 2.86, 6.38], [-5.93, 5.04, 6.43], [-0.86, 0.64, 6.41], [-11.0, 0.62, 6.41], [-12.25, 2.83, 6.41], [-7.2, -1.54, 6.42], [-8.48, 0.64, 6.42], [-8.51, 2.11, 8.5], [-9.74, 4.27, 8.42], [-4.7, -0.12, 8.45], [-7.25, 4.34, 8.51], [-2.16, -0.1, 8.45], [-3.38, 2.08, 8.48], [-4.64, 4.32, 8.5], [-14.75, 4.29, 8.5], [-9.75, -0.14, 8.5], [-10.98, 2.04, 8.45], [-12.23, 4.26, 8.48], [-7.24, -0.12, 8.51], [-7.35, 5.8, 10.55], [-12.2, 1.3, 10.58], [-9.6, 1.28, 10.54], [-13.49, 3.5, 10.57], [-5.98, -0.96, 10.56], [-10.83, 3.38, 10.48], [-3.53, -0.88, 10.45], [-7.16, 1.41, 10.6], [-4.72, 1.33, 10.62], [-2.21, 1.36, 10.56], [-6.02, 3.66, 10.6], [-8.46, -0.86, 10.6], [8.01, 2.87, 0.18], [-2.13, 2.9, 0.22], [-3.4, 5.12, 0.24], [1.68, 0.72, 0.18], [0.39, 2.88, 0.18], [-0.88, 5.08, 0.19], [-2.1, 7.28, 0.2], [2.96, 2.88, 0.22], [1.64, 5.04, 0.23], [0.42, 7.24, 0.19], [5.52, 2.87, 0.24], [4.2, 5.08, 0.28], [2.93, 7.25, 0.22], [-5.91, 6.52, 2.27], [-0.86, 2.13, 2.26], [-2.13, 4.33, 2.28], [-3.39, 6.54, 2.28], [1.66, 2.15, 2.26], [0.38, 4.32, 2.27], [-0.86, 6.52, 2.26], [4.2, 2.14, 2.28], [2.92, 4.33, 2.3], [1.67, 6.51, 2.28], [6.74, 2.12, 2.28], [5.46, 4.32, 2.3], [4.2, 6.53, 2.3], [-2.13, 5.78, 4.33], [2.92, 1.41, 4.34], [1.65, 3.58, 4.34], [0.4, 5.77, 4.32], [5.45, 1.4, 4.34], [4.18, 3.59, 4.35], [2.93, 5.78, 4.35], [1.67, 7.96, 4.34], [6.72, 3.57, 4.34], [-3.39, 3.58, 4.34], [-4.66, 5.78, 4.36], [0.4, 1.39, 4.34], [-0.87, 3.57, 4.33], [-0.87, 5.02, 6.38], [-2.15, 7.22, 6.39], [2.9, 2.85, 6.42], [1.66, 5.03, 6.4], [0.39, 7.22, 6.38], [5.43, 2.84, 6.4], [4.18, 5.03, 6.42], [2.94, 7.22, 6.4], [7.97, 2.83, 6.42], [-2.12, 2.82, 6.4], [-3.39, 5.03, 6.41], [1.66, 0.65, 6.43], [0.39, 2.83, 6.41], [0.4, 4.28, 8.44], [-0.89, 6.46, 8.4], [4.14, 2.1, 8.46], [2.92, 4.31, 8.49], [1.67, 6.5, 8.43], [6.66, 2.1, 8.46], [5.42, 4.27, 8.48], [4.2, 6.47, 8.49], [-5.95, 6.48, 8.52], [-0.87, 2.06, 8.5], [-2.12, 4.24, 8.44], [-3.41, 6.46, 8.48], [1.65, 2.1, 8.51], [1.55, 8.02, 10.52], [-3.38, 3.49, 10.59], [-0.74, 3.54, 10.53], [-4.7, 5.69, 10.58], [2.88, 1.23, 10.56], [-2.1, 5.59, 10.46], [5.32, 1.26, 10.46], [1.72, 3.6, 10.56], [4.13, 3.51, 10.58], [0.42, 5.82, 10.42], [6.63, 3.53, 10.57], [2.92, 5.82, 10.57], [0.4, 1.36, 10.6], [1.69, 9.44, 0.18], [-8.45, 9.47, 0.22], [-9.72, 11.69, 0.24], [-4.64, 7.28, 0.18], [-5.93, 9.44, 0.18], [-7.2, 11.65, 0.19], [-8.42, 13.85, 0.19], [-3.36, 9.45, 0.22], [-4.68, 11.6, 0.23], [-5.9, 13.8, 0.19], [-0.81, 9.44, 0.24], [-2.12, 11.64, 0.28], [-3.39, 13.82, 0.22], [-12.23, 13.09, 2.27], [-7.19, 8.7, 2.26], [-8.46, 10.9, 2.28], [-9.71, 13.11, 2.27], [-4.66, 8.72, 2.27], [-5.94, 10.89, 2.27], [-7.18, 13.09, 2.26], [-2.12, 8.71, 2.28], [-3.4, 10.89, 2.3], [-4.65, 13.08, 2.28], [0.42, 8.69, 2.27], [-0.86, 10.89, 2.3], [-2.12, 13.1, 2.3], [-8.46, 12.34, 4.33], [-3.41, 7.97, 4.34], [-4.68, 10.15, 4.34], [-5.93, 12.34, 4.32], [-0.87, 7.96, 4.33], [-2.14, 10.15, 4.35], [-3.4, 12.34, 4.35], [-4.65, 14.53, 4.34], [0.4, 10.14, 4.34], [-9.72, 10.15, 4.35], [-10.98, 12.35, 4.34], [-5.93, 7.96, 4.34], [-7.2, 10.14, 4.33], [-7.2, 11.58, 6.38], [-8.46, 13.78, 6.38], [-3.43, 9.42, 6.41], [-4.67, 11.6, 6.4], [-5.93, 13.79, 6.38], [-0.89, 9.4, 6.4], [-2.14, 11.6, 6.42], [-3.38, 13.79, 6.41], [1.66, 9.4, 6.42], [-8.46, 9.38, 6.4], [-9.71, 11.59, 6.4], [-4.68, 7.22, 6.43], [-5.94, 9.4, 6.41], [-5.92, 10.86, 8.45], [-7.2, 13.03, 8.4], [-2.2, 8.67, 8.46], [-3.42, 10.88, 8.48], [-4.64, 13.08, 8.43], [0.34, 8.65, 8.45], [-0.91, 10.83, 8.49], [-2.12, 13.04, 8.49], [-12.25, 13.04, 8.5], [-7.21, 8.64, 8.5], [-8.45, 10.8, 8.44], [-9.72, 13.02, 8.47], [-4.7, 8.67, 8.51], [-4.75, 14.61, 10.52], [-9.68, 10.06, 10.58], [-7.06, 10.1, 10.53], [-10.98, 12.25, 10.57], [-3.48, 7.81, 10.56], [-8.39, 12.17, 10.46], [-1.04, 7.86, 10.46], [-4.61, 10.18, 10.56], [-2.2, 10.1, 10.58], [-5.87, 12.4, 10.42], [0.3, 10.09, 10.56], [-3.39, 12.4, 10.57], [-5.95, 7.92, 10.6], [-5.95, 2.13, 8.49]], "top_of_the_easiest_route_A": [[-15.15, 4.38, 19.22], [-3.14, 3.22, 19.2], [-2.56, 0.69, 19.21], [-8.22, 4.76, 19.21], [-5.67, 4.04, 19.2], [-5.11, 1.44, 19.2], [-10.78, 5.44, 19.21], [-7.6, 2.21, 19.21], [-6.98, -0.37, 19.22], [-12.61, 3.62, 19.21], [-10.09, 2.89, 19.21], [-9.49, 0.32, 19.22], [-6.3, 6.56, 19.22], [5.71, 5.42, 19.2], [6.29, 2.88, 19.21], [0.62, 6.95, 19.21], [3.18, 6.23, 19.2], [3.74, 3.63, 19.2], [-1.93, 7.63, 19.21], [1.25, 4.4, 19.21], [1.86, 1.82, 19.22], [-3.76, 5.81, 19.21], [-1.25, 5.08, 19.21], [-0.64, 2.51, 19.22], [-12.62, 13.13, 19.22], [-0.62, 11.98, 19.2], [-0.04, 9.44, 19.21], [-5.7, 13.52, 19.21], [-3.14, 12.8, 19.2], [-2.58, 10.2, 19.2], [-8.25, 14.2, 19.21], [-5.07, 10.97, 19.21], [-4.46, 8.39, 19.22], [-10.09, 12.38, 19.21], [-7.57, 11.64, 19.21], [-6.96, 9.08, 19.22], [-2.05, 1.56, 21.5], [-12.31, 1.55, 21.6], [-13.63, 3.63, 21.5], [-8.44, -0.75, 21.44], [-9.72, 1.51, 21.48], [-11.02, 3.68, 21.46], [-5.84, -0.76, 21.48], [-7.1, 1.33, 21.5], [-8.45, 3.56, 21.46], [-3.31, -0.72, 21.46], [-4.51, 1.46, 21.6], [-5.96, 3.51, 21.6], [-7.22, 5.77, 21.48], [6.8, 3.75, 21.5], [-3.46, 3.74, 21.6], [-4.78, 5.82, 21.5], [0.41, 1.44, 21.44], [-0.87, 3.7, 21.48], [-2.17, 5.87, 21.46], [3.01, 1.43, 21.48], [1.75, 3.52, 21.5], [0.4, 5.75, 21.46], [5.54, 1.46, 21.46], [4.34, 3.64, 21.6], [2.89, 5.7, 21.6], [1.63, 7.96, 21.48], [0.48, 10.32, 21.5], [-9.78, 10.31, 21.6], [-11.1, 12.38, 21.5], [-5.91, 8.01, 21.44], [-7.19, 10.26, 21.48], [-8.49, 12.44, 21.46], [-3.31, 8.0, 21.48], [-4.57, 10.09, 21.5], [-5.92, 12.32, 21.46], [-0.78, 8.03, 21.46], [-1.98, 10.21, 21.6], [-3.43, 12.26, 21.6], [-4.69, 14.53, 21.48], [-1.04, 1.08, 12.82], [-4.24, 4.36, 12.83], [-3.57, 1.83, 12.83], [-9.26, 5.85, 12.85], [-6.77, 5.1, 12.74], [-6.13, 2.53, 12.82], [-5.49, 0.02, 12.83], [-8.68, 3.24, 12.81], [-8.04, 0.71, 12.81], [-7.39, -1.82, 12.81], [-11.21, 4.05, 12.83], [-10.58, 1.46, 12.82], [-6.34, 6.56, 14.94], [-3.19, 3.28, 14.96], [-2.54, 0.73, 14.95], [-8.22, 4.73, 14.9], [-5.71, 4.01, 14.92], [-5.07, 1.47, 14.95], [-10.76, 5.47, 14.93], [-7.6, 2.18, 14.92], [-6.97, -0.37, 14.94], [-12.66, 3.63, 14.95], [-10.14, 2.91, 14.92], [-9.5, 0.35, 14.94], [-1.07, 1.08, 17.1], [-4.22, 4.37, 17.12], [-3.6, 1.8, 17.11], [-9.28, 5.82, 17.08], [-6.76, 5.1, 17.1], [-6.13, 2.55, 17.11], [-5.49, -0.01, 17.09], [-8.65, 3.28, 17.07], [-8.02, 0.72, 17.09], [-13.7, 4.73, 17.1], [-11.17, 4.0, 17.08], [-10.54, 1.45, 17.1], [7.78, 3.32, 12.85], [4.6, 6.56, 12.83], [5.26, 4.03, 12.85], [-0.4, 8.03, 12.83], [2.1, 7.24, 12.83], [2.71, 4.7, 12.83], [3.36, 2.2, 12.84], [0.16, 5.44, 12.83], [0.8, 2.89, 12.82], [1.46, 0.37, 12.82], [-2.37, 6.24, 12.81], [-1.73, 3.66, 12.83], [2.52, 8.74, 14.94], [5.67, 5.47, 14.97], [6.31, 2.92, 14.95], [0.62, 6.92, 14.91], [3.15, 6.19, 14.95], [3.77, 3.65, 14.96], [-1.91, 7.66, 14.91], [1.25, 4.37, 14.93], [1.88, 1.82, 14.95], [-3.82, 5.83, 14.92], [-1.29, 5.1, 14.93], [-0.66, 2.54, 14.95], [7.78, 3.26, 17.11], [4.63, 6.56, 17.12], [5.25, 3.99, 17.12], [-0.44, 8.01, 17.08], [2.09, 7.29, 17.1], [2.72, 4.74, 17.11], [3.36, 2.17, 17.1], [0.19, 5.47, 17.08], [0.83, 2.91, 17.1], [-4.85, 6.92, 17.1], [-2.33, 6.19, 17.07], [-1.7, 3.64, 17.1], [1.49, 9.83, 12.82], [-1.72, 13.13, 12.83], [-1.04, 10.58, 12.83], [-6.72, 14.61, 12.84], [-4.21, 13.82, 12.84], [-3.61, 11.27, 12.83], [-2.96, 8.78, 12.82], [-6.16, 12.03, 12.84], [-5.51, 9.49, 12.84], [-4.86, 6.94, 12.78], [-8.68, 12.82, 12.81], [-8.05, 10.24, 12.82], [-3.8, 15.31, 14.94], [-0.65, 12.03, 14.96], [-0.01, 9.48, 14.94], [-5.7, 13.49, 14.92], [-3.17, 12.76, 14.96], [-2.54, 10.21, 14.95], [-8.23, 14.24, 14.92], [-5.07, 10.94, 14.93], [-4.44, 8.38, 14.94], [-10.13, 12.4, 14.94], [-7.61, 11.67, 14.93], [-6.97, 9.12, 14.96], [1.46, 9.83, 17.1], [-1.69, 13.12, 17.12], [-1.07, 10.56, 17.11], [-6.76, 14.58, 17.08], [-4.23, 13.86, 17.1], [-3.6, 11.31, 17.11], [-2.96, 8.74, 17.09], [-6.12, 12.04, 17.08], [-5.49, 9.48, 17.11], [-11.17, 13.49, 17.1], [-8.64, 12.76, 17.08], [-8.01, 10.21, 17.1], [-0.81, 0.67, 0.18], [-10.95, 0.71, 0.23], [-12.22, 2.92, 0.24], [-7.14, -1.48, 0.18], [-8.43, 0.68, 0.18], [-9.7, 2.88, 0.2], [-10.92, 5.08, 0.2], [-5.87, 0.68, 0.22], [-7.18, 2.83, 0.23], [-8.41, 5.04, 0.19], [-3.3, 0.68, 0.23], [-4.62, 2.87, 0.28], [-5.9, 5.05, 0.22], [-14.7, 4.32, 2.27], [-9.66, -0.08, 2.27], [-10.93, 2.13, 2.29], [-12.18, 4.34, 2.28], [-7.14, -0.06, 2.27], [-8.42, 2.11, 2.28], [-9.66, 4.31, 2.27], [-4.59, -0.06, 2.28], [-5.88, 2.11, 2.29], [-7.13, 4.3, 2.27], [-2.06, -0.08, 2.27], [-3.33, 2.12, 2.29], [-4.6, 4.32, 2.28], [-10.91, 3.56, 4.34], [-5.85, -0.81, 4.35], [-7.12, 1.36, 4.35], [-8.38, 3.55, 4.34], [-3.32, -0.82, 4.33], [-4.59, 1.36, 4.34], [-5.85, 3.54, 4.32], [-7.11, 5.74, 4.32], [-2.05, 1.36, 4.34], [-12.17, 1.37, 4.36], [-13.43, 3.57, 4.35], [-8.37, -0.82, 4.35], [-9.65, 1.36, 4.35], [-9.63, 2.8, 6.4], [-10.9, 5.0, 6.4], [-5.84, 0.63, 6.42], [-7.1, 2.8, 6.4], [-8.35, 4.99, 6.4], [-3.31, 0.61, 6.39], [-4.57, 2.8, 6.4], [-5.8, 4.97, 6.33], [-0.78, 0.61, 6.41], [-10.9, 0.6, 6.42], [-12.15, 2.81, 6.42], [-7.08, -1.56, 6.44], [-8.36, 0.62, 6.44], [-8.33, 2.12, 8.5], [-9.61, 4.25, 8.43], [-4.59, -0.14, 8.46], [-5.81, 2.1, 8.49], [-7.0, 4.28, 8.4], [-2.06, -0.16, 8.44], [-3.31, 2.03, 8.48], [-4.48, 4.22, 8.46], [-14.66, 4.25, 8.49], [-9.61, -0.13, 8.51], [-10.87, 2.02, 8.46], [-12.13, 4.24, 8.49], [-7.08, -0.09, 8.53], [-12.1, 1.3, 10.59], [-9.48, 1.34, 10.56], [-13.39, 3.48, 10.57], [-5.85, -0.98, 10.56], [-10.74, 3.39, 10.49], [-3.41, -1.03, 10.44], [-7.04, 1.47, 10.57], [-4.63, 1.26, 10.57], [-8.16, 3.89, 10.47], [-2.15, 1.23, 10.55], [-5.73, 3.69, 10.56], [-8.34, -0.82, 10.6], [8.04, 2.86, 0.18], [-2.1, 2.9, 0.22], [-3.37, 5.12, 0.24], [1.7, 0.71, 0.18], [0.42, 2.87, 0.18], [-0.85, 5.08, 0.19], [-2.07, 7.28, 0.19], [2.98, 2.87, 0.23], [1.67, 5.03, 0.24], [0.45, 7.23, 0.19], [5.54, 2.87, 0.24], [4.23, 5.07, 0.29], [2.96, 7.24, 0.23], [-5.86, 6.5, 2.25], [-0.81, 2.11, 2.27], [-2.08, 4.32, 2.28], [-3.33, 6.53, 2.26], [1.71, 2.13, 2.27], [0.43, 4.3, 2.28], [-0.81, 6.5, 2.26], [4.25, 2.13, 2.29], [2.97, 4.31, 2.31], [1.72, 6.49, 2.28], [6.79, 2.11, 2.27], [5.51, 4.31, 2.31], [4.25, 6.51, 2.31], [-2.05, 5.76, 4.32], [2.99, 1.38, 4.35], [1.72, 3.56, 4.35], [0.47, 5.75, 4.33], [5.53, 1.37, 4.34], [4.26, 3.56, 4.37], [3.0, 5.75, 4.36], [1.76, 7.94, 4.34], [6.79, 3.54, 4.35], [-3.32, 3.56, 4.34], [-4.57, 5.76, 4.31], [0.47, 1.37, 4.35], [-0.8, 3.55, 4.34], [-0.78, 4.99, 6.38], [-2.02, 7.2, 6.37], [2.99, 2.82, 6.42], [1.75, 5.01, 6.41], [0.51, 7.2, 6.37], [5.55, 2.78, 6.44], [4.28, 4.99, 6.43], [3.05, 7.2, 6.41], [8.07, 2.77, 6.4], [-2.05, 2.79, 6.41], [-3.28, 5.0, 6.39], [1.75, 0.63, 6.43], [0.47, 2.81, 6.42], [0.5, 4.26, 8.47], [-0.73, 6.45, 8.39], [4.23, 2.07, 8.46], [3.0, 4.29, 8.49], [1.81, 6.51, 8.43], [6.86, 1.99, 8.57], [5.53, 4.2, 8.5], [4.33, 6.44, 8.5], [-5.69, 6.37, 8.3], [-0.79, 2.02, 8.5], [-2.0, 4.2, 8.46], [-3.21, 6.43, 8.44], [1.73, 2.08, 8.51], [1.71, 8.06, 10.51], [-3.2, 3.4, 10.6], [-0.66, 3.44, 10.55], [-4.21, 5.59, 10.55], [2.9, 1.23, 10.56], [-1.79, 5.56, 10.49], [5.31, 1.27, 10.47], [1.76, 3.57, 10.56], [4.12, 3.5, 10.59], [0.64, 5.83, 10.44], [6.52, 3.4, 10.62], [3.06, 5.83, 10.57], [0.44, 1.3, 10.6], [1.72, 9.43, 0.18], [-8.42, 9.46, 0.23], [-9.69, 11.68, 0.24], [-4.62, 7.28, 0.18], [-5.91, 9.44, 0.18], [-7.18, 11.64, 0.2], [-8.39, 13.84, 0.19], [-3.34, 9.44, 0.22], [-4.66, 11.59, 0.24], [-5.88, 13.79, 0.19], [-0.77, 9.44, 0.23], [-2.09, 11.64, 0.28], [-3.37, 13.81, 0.23], [-12.17, 13.08, 2.27], [-7.14, 8.68, 2.26], [-8.4, 10.88, 2.28], [-9.65, 13.09, 2.28], [-4.61, 8.7, 2.26], [-5.89, 10.87, 2.27], [-7.13, 13.07, 2.26], [-2.06, 8.7, 2.27], [-3.35, 10.88, 2.3], [-4.6, 13.06, 2.28], [0.48, 8.68, 2.27], [-0.8, 10.88, 2.3], [-2.08, 13.08, 2.31], [-8.38, 12.32, 4.34], [-3.31, 7.96, 4.32], [-4.6, 10.12, 4.35], [-5.86, 12.31, 4.33], [-0.78, 7.95, 4.32], [-2.06, 10.13, 4.35], [-3.33, 12.32, 4.36], [-4.58, 14.5, 4.33], [0.48, 10.12, 4.34], [-9.64, 10.12, 4.36], [-10.89, 12.33, 4.36], [-5.85, 7.93, 4.33], [-7.12, 10.11, 4.34], [-7.1, 11.53, 6.39], [-8.36, 13.75, 6.4], [-3.33, 9.39, 6.41], [-4.59, 11.56, 6.41], [-5.83, 13.74, 6.38], [-0.78, 9.39, 6.4], [-2.06, 11.57, 6.42], [-3.3, 13.76, 6.41], [1.77, 9.38, 6.42], [-8.36, 9.33, 6.42], [-9.61, 11.56, 6.42], [-4.53, 7.2, 6.35], [-5.85, 9.34, 6.42], [-5.84, 10.74, 8.49], [-7.08, 12.94, 8.41], [-2.08, 8.65, 8.44], [-3.33, 10.83, 8.5], [-4.54, 13.02, 8.43], [0.48, 8.66, 8.44], [-0.8, 10.82, 8.48], [-2.02, 13.01, 8.49], [-12.1, 13.04, 8.5], [-7.09, 8.49, 8.51], [-8.33, 10.7, 8.48], [-9.56, 12.97, 8.5], [-4.59, 8.59, 8.52], [-4.64, 14.51, 10.49], [-9.6, 10.01, 10.6], [-6.93, 9.71, 10.59], [-10.82, 12.25, 10.57], [-3.36, 7.8, 10.54], [-8.15, 11.98, 10.53], [-0.87, 7.86, 10.42], [-4.49, 10.06, 10.58], [-2.09, 10.05, 10.57], [-5.69, 12.24, 10.43], [0.4, 10.11, 10.55], [-3.24, 12.35, 10.57], [-6.42, 6.77, 10.59]]}, "run_times": ["search for forms and paths on the learned potential PET-MAD, 7 runs (107 to 417 atoms): 3 to 2,982 s each on 8 vCPUs (AMD EPYC, Intel Xeon).", "search for forms and paths on the learned potential PET-MAD, 2 runs (416 to 418 atoms): 2,451 to 16,534 s each on 60 vCPUs (AMD EPYC, Intel Xeon).", "force constants on the learned potential PET-MAD, from which DFT's optimiser starts, 23 runs (416 to 417 atoms): 69 to 285 s each on 32 vCPUs (AMD EPYC, Intel Xeon).", "r²SCAN relaxations of forms, paths and saddles in the DFT code, 24 runs (416 to 417 atoms): 36 to 309 s each on one H100.", "search for forms and paths on the learned potential PET-MAD, 9 runs (416 to 417 atoms): 3 to 255 s each on 32 vCPUs (AMD EPYC, Intel Xeon).", "r²SCAN single point, with a search for lower electronic states, in the DFT code, 14 runs (107 to 417 atoms): 39 to 529 s each on one H100.", "PBEsol stresses of the perfect crystal, for its lattice, in the DFT code (1 atoms): 4 s on 16 vCPUs (AMD EPYC).", "PBEsol single point, with a search for lower electronic states, in the DFT code, 6 runs (416 to 417 atoms): 60 to 81 s each on one H100.", "RPBE stresses of the perfect crystal, for its lattice, in the DFT code (1 atoms): 5 s on 16 vCPUs (AMD EPYC).", "RPBE single point, with a search for lower electronic states, in the DFT code, 6 runs (416 to 417 atoms): 86 to 99 s each on one H100.", "r²SCAN relaxations of forms, paths and saddles in the DFT code, 5 runs (107 to 108 atoms): 141 to 454 s each on 8 vCPUs (AMD EPYC).", "r²SCAN single point, with a search for lower electronic states, in the DFT code, 5 runs (107 to 108 atoms): 41 to 53 s each on one H200.", "PBEsol single point, with a search for lower electronic states, in the DFT code, 5 runs (107 to 108 atoms): 311 to 444 s each on 8 vCPUs (AMD EPYC).", "RPBE single point, with a search for lower electronic states, in the DFT code, 5 runs (107 to 108 atoms): 333 to 467 s each on 8 vCPUs (AMD EPYC).", "r²SCAN single point, with a search for lower electronic states, in the DFT code (108 atoms): 474 s on 16 vCPUs (AMD EPYC)."]}